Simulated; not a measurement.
{"formula": "MgInF3", "space_group": "C2/m", "property": "relaxed structure and formation energy", "method": {"name": "r²SCAN+rVV10", "program": "dft", "known_error": "On layered crystals in our tests, it missed measured formation enthalpies by 0.08 eV per atom and volumes by 1.9% on average; but in 131 F-rich crystals, r²SCAN+rVV10, mostly without a U, made every volume smaller than the measured one, by 6% on average. Its competing phases and elements may have used one too. Put on one zero, their energies agreed within 0.13 meV per atom in nine of ten, but about one magnetic run in fifty ended in another state."}, "notes": ["The hull is built from a list of measured and predicted phases of these elements, in the same method. Most of those were relaxed by a learned potential and then loosely by DFT, which in a few left the potential's cell as it was.", "A label such as F1 counts that element's sites, in the structure's order.", "The formation energy is relative to hcp Mg, fcc In and F₂ molecules.", "The gap of a halide in r²SCAN+rVV10 is typically 25 to 35% too narrow, by our tests."], "structure": {"cell": {"a": 9.688, "b": 3.886, "c": 8.736, "beta": 105.75}, "sites": [["Mg", "4i", 0.1296, 0, 0.4344], ["In", "4i", 0.3538, 0, 0.15], ["F", "4i", 0.0815, 0, 0.6466], ["F", "4i", 0.1574, 0, 0.2267], ["F", "4i", 0.3429, 0, 0.5394]], "relaxed_in": "r²SCAN+rVV10", "before_relaxation": {"source": "a calculated one from the Alexandria database", "space_group": "C2/m", "cell": {"a": 10.178, "b": 3.965, "c": 8.398, "beta": 100.74}, "sites": [["Mg", "4i", 0.1342, 0, 0.4324], ["In", "4i", 0.3754, 0, 0.1413], ["F", "4i", 0.0655, 0, 0.6484], ["F", "4i", 0.1709, 0, 0.2131], ["F", "4i", 0.3346, 0, 0.5387]]}}, "values": {"formation_energy_eV_per_atom": -2.987, "energy_above_hull_meV_per_atom": 94, "cohesive_energy_eV_per_atom": 4.41, "band_gap_eV": 2.46, "gap_is_direct": false, "least_direct_gap_eV": 2.78, "density_g_per_cm3": 4.12, "volume_Å3_per_atom": 15.83, "magnetic_order": "none", "dimensions_of_bonding": 2, "is_polar": false, "nearest_neighbours_Å": {"Mg–F": 1.9, "In–F": 2.18}, "neighbours": {"Mg": "6 F at 1.90 to 2.03 Å [MgF₆ octahedron, angles 82 to 98°]", "In": "3 F (1 at 2.18 and 2 at 2.59 Å) [distorted InF₃ trigonal pyramid]", "F1": "2 Mg at 1.97 and 2.03 Å (98° apart) and 2 In at 2.59 Å", "F2": "1 Mg at 1.90 Å and 1 In at 2.18 Å", "F3": "3 Mg (2 at 1.97 and 1 at 2.02 Å)"}, "shortest_distances_of_other_pairs_Å": {"Mg–Mg": 3.01, "In–In": 3.44, "Mg–In": 3.67}, "lowest_mixture_of_other_formulas": [{"formula": "MgF2", "space_group": "P4_2/mnm", "share_of_atoms": 0.6, "formation_energy_eV_per_atom": -3.872, "structure_is_from": "the Materials Project"}, {"formula": "InF3", "space_group": "Pnma", "share_of_atoms": 0.267, "formation_energy_eV_per_atom": -2.841, "structure_is_by_analogy": true}, {"formula": "In", "share_of_atoms": 0.133}], "energy_above_that_mixture_meV_per_atom": 94}, "notes_on_the_results": {"notes": ["DFT reaches this structure both by itself and after a learned potential has taken the relaxation's first steps. No distortion of lower symmetry was looked for, except any that an order of spins or orbitals brings, so the crystal may be unstable against one.", "Through its 6 F, Mg shares edges with 3 Mg, and corners with 2 Mg (Mg–F–Mg 162°) and 5 In. Through its 3 F, In shares corners with 5 Mg and 2 In (In–F–In 97°).", "The strongest bonds, judged by their lengths, form layers, and the shortest contact between those is In–In at 3.44 Å.", "The InF₃ in the mixture lies 9 meV per atom below a measured form, which is in space group R-3c (COD 1535574).", "Another structure of this formula, one built by analogy with a form of TlMgF₃, in space group Pm-3m, lies 1 meV per atom below the crystal, which counts as a tie, and its volume is about 16% smaller.", "No moments survive from a start with parallel spins.", "The band gap is indirect, from a point near k = (0, 0.33, 0) to a point near k = (0, 0.57, 0.01). The least direct gap lies at a point near k = (0.02, 0.39, 0.46). Here k is in the reciprocal axes of the conventional cell."]}, "run_times": {"relaxation_and_ground_state": ["The learned potential PET-MAD, first guess at the structure, which DFT may not use (10 atoms): 15 s on 4 vCPUs (AMD EPYC).", "r²SCAN+rVV10 single point, 2 runs (10 atoms, 60 k-points, spin-polarised): 9 to 16 s each on 4 vCPUs (AMD EPYC).", "r²SCAN+rVV10 relaxation, 2 runs (10 atoms): 10 s (60 k-points, 10 steps) and 11 s (240 k-points, 2 steps) on 16 vCPUs (AMD EPYC).", "r²SCAN+rVV10 relaxation, 2 runs (10 atoms, 50 k-points): 12 s (2 steps) and 20 s (6 steps) on 4 vCPUs (AMD EPYC).", "r²SCAN+rVV10 single point with band energies (10 atoms, 60 k-points, bands at 114 k-points): 7 s on 16 vCPUs (AMD EPYC).", "r²SCAN+rVV10 single point with band energies, 2 runs (10 atoms, 60 k-points): 11 s (bands at 38 k-points) and 14 s (bands at 30 k-points) on 4 vCPUs (AMD EPYC).", "Together these used 14 vCPU-minutes."]}}